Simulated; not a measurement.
{"formula": "K3NaPu2O6", "space_group": "C2/c", "property": "effective masses", "method": {"name": "r²SCAN without spin–orbit coupling or phonons, as the bare bands' conductivity masses, averaged over each edge's carriers at 300 K", "program": "The DFT code and BoltzTraP2 26.3.1"}, "notes": ["A carrier's mass is the harmonic mean over directions.", "The distance to the next band is the least at one k-point, among the states within 0.1 eV of the edge.", "A density-of-states mass is that of one band with both spins which would hold as many carriers.", "The moments are held in their order, which a real crystal may have lost at 300 K. Another order, even of nearly the same energy, can halve or double a heavy mass.", "Values are capped at 50 mₑ. A heavier mass is only rough, and the interpolation's noise can make it far too light.", "In reality an actinide's 5f bands are much changed by spin–orbit coupling and by correlation, which are left out, so the figures for any edge that is made of them are only a rough guide.", "Coordinates of k are in the reciprocal axes of the conventional cell.", "The remaining notes are on the crystal's structure and ground state.", "A partly filled 5f shell has several states in r²SCAN, and a calculation can end in one that is up to 0.1 eV per atom above the lowest, with another gap and another ranking of the magnetic orders.", "r²SCAN puts the filled 5f levels of plutonium too high and the empty ones too low, so the real gap may be much wider than r²SCAN's, as it was by 1.5 to 2 eV in our tests of three dioxides.", "With spin–orbit coupling a gap in r²SCAN is usually too narrow, so it needn't be nearer the real one than the gap without.", "r²SCAN can choose the wrong magnetic order, or give one to a crystal that really has none."], "caution": "Some of these results are doubtful; see the notes after them.", "values": {"electron_mass_mₑ": 9.0, "electron_masses_by_direction_mₑ": {"along b": 4.5, "along a": 9.2, "normal to the ab plane": "over 50"}, "electron_density_of_states_mass_mₑ": 10, "effective_density_of_conduction_states_at_300_K_per_cm3": 8.4e+20, "conduction_bottom_at": "near k = (0.21, 0, 0.24)", "distance_to_the_next_conduction_band_of_its_spin_eV": 0.0, "distance_to_the_conduction_bottom_of_the_other_spin_eV": 1.21, "hole_mass_mₑ": 4.3, "hole_masses_by_direction_mₑ": {"along a": 2.0, "along b": 5.3, "normal to the ab plane": "over 50"}, "hole_density_of_states_mass_mₑ": 5.8, "effective_density_of_valence_states_at_300_K_per_cm3": 3.5e+20, "valence_top_at": "zone-boundary point k = (0.5, 0.5, −0.5)", "distance_to_the_next_valence_band_of_its_spin_eV": 0.0, "distance_to_the_valence_top_of_the_other_spin_eV": 2.21}, "structure": {"cell": {"a": 6.097, "b": 10.465, "c": 12.486, "beta": 99.32}, "sites": [["K", "4c", 0.25, 0.25, 0], ["K", "8f", 0.2323, 0.0779, 0.5], ["Na", "4e", 0, 0.9161, 0.25], ["Pu", "4e", 0, 0.2499, 0.25], ["Pu", "4e", 0, 0.5835, 0.25], ["O", "8f", 0.0974, 0.4164, 0.1532], ["O", "8f", 0.1523, 0.0997, 0.1553], ["O", "8f", 0.1526, 0.2676, 0.6542]], "relaxed_in": "r²SCAN", "starting_structure": "a guess, made by putting other elements into another crystal's structure, and relaxing or resizing it with learned potentials"}, "ground_state": {"method": "r²SCAN", "program": "dft", "energy_above_hull_meV_per_atom": 0, "magnetic_order": "ferromagnetic", "kind_of_order_is_decided_in_this_method": false}, "notes_on_the_results": {"notes": ["Electrons, whose edge lies at a point near k = (0.21, 0, 0.24): 4.50 mₑ along b, 9.17 along a and 280 normal to the ab plane, with a harmonic mean of 8.96. Their density-of-states mass, that of one band with both spins which would hold as many carriers as all their valleys do, is 10.4 mₑ. At the edge's own wavevector, the next band of its spin lies 0.01 eV higher. Among the states within 0.1 eV of the edge, that vertical distance falls to zero. The other spin's edge lies about 1.21 eV higher.", "Holes, whose edge lies at the zone-boundary point k = (0.5, 0.5, −0.5): 2.03 mₑ along a, 5.26 along b and 110 normal to the ab plane, with a harmonic mean of 4.33. Their density-of-states mass, that of one band with both spins which would hold as many carriers as all their valleys do, is 5.81 mₑ. At the edge's own wavevector, the next band of its spin lies 0.03 eV lower. Among the states within 0.1 eV of the edge, that vertical distance falls to zero. The other spin's edge lies about 2.21 eV lower.", "HSE06 puts the conduction bottom at Γ, so the electrons' masses may differ from these.", "The gap of these bands, 0.84 eV, is well under HSE06's, 2.76, so their edges may be other states than the real ones, or have other shapes.", "The remaining notes are on the crystal's structure and ground state.", "The ground state's moments on plutonium are the spins alone, without the orbital moments that spin–orbit coupling brings. The real moments on plutonium, and their order, may be quite different, or they may vanish.", "The magnetic order is undecided, since the lowest states are too close to rank with confidence."], "on_the_method": {"known_error": "We have no test on magnets or on bands as narrow as its electrons' and holes', whose masses depend strongly on the functional, and whose real carriers often hop as small polarons."}}, "run_times": {"this_property": ["r²SCAN single point with band energies, 6 runs (24 atoms, 108 k-points, spin-polarised): from 2.0 min (bands at 1 k-point) to 5.4 min (bands at 320 k-points) on 16 vCPUs (Intel Xeon), summing to 21 min.", "BoltzTraP2, band interpolation and Boltzmann transport (24 atoms, 14 bands, 482 irreducible k-points): 7 s on 4 vCPUs (AMD EPYC).", "Together these used 5.7 vCPU-hours."]}}